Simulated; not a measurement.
{"formula": "Na3Fe2O6", "space_group": "C2", "property": "orbital make-up of the electronic states", "method": {"name": "r²SCAN+U (U = 2.5 eV on Fe), with Löwdin's projections of the states", "program": "our DFT code", "known_error": "In our tests on eleven compounds of Cr to Ni, VASP's U, which acts on other orbitals than our DFT code's, gave the d states 1 to 9 points more of the valence edge, in one made the lowest empty state another band's, and moved the d states' centre up by up to 0.4 eV and the anion's p down by up to 0.6 in the five where those were compared, while another choice of orbitals often changes a share by 10 to 60% of itself."}, "notes": ["Our DFT code projects the states on free atoms' orbitals, made orthogonal by Löwdin's method, and our own script averages over energy, so counts and shares are approximate.", "A shell's centre is the mean energy of the middle 80% of its filled states, over all its element's atoms, and its marks are the means around their 10% and 90% points. Its count includes its share of the bonds, so a formally empty shell has one too.", "What a shell has below the lowest energy that is counted, as in the 2s bands of N, O and F, is left out, so its count can be short.", "Energies are from the valence-band top, and states are counted down to −12 eV. A shell may have gaps between its marks, so its centre is a mean and needn't be a level. Weight in a distant band can pull a mark far out, and the centre too.", "The U lowers the filled states of the shell that it acts on and raises the empty ones, so these figures depend on its size.", "The shares of the highest filled and the lowest empty state are means over any states that are degenerate with them. Those within 0.3 eV can differ, since a flatter band nearby can outweigh that state.", "The rest of the states lies in shells that aren't named, such as most elements' outer s, or in no orbital, as between the atoms. Most metals' empty p shells aren't projected on, so their neighbours' counts and shares take in part of that weight.", "The remaining notes are on the crystal's structure and ground state.", "In our tests on oxides, the gap in r²SCAN with a U missed measured ones by 0.5 eV on average, and was about as often too wide as too narrow.", "r²SCAN+U can choose the wrong magnetic order, or give one to a crystal that really has none."], "caution": "The crystal's structure or ground state is in some doubt; see the notes after the results.", "structure": {"cell": {"a": 5.138, "b": 8.982, "c": 5.736, "beta": 108.46}, "sites": [["Na", "2a", 0, 0, 0], ["Na", "2a", 0, 0.3423, 0], ["Na", "2b", 0, 0.8427, 0.5], ["Fe", "2b", 0, 0.1734, 0.5], ["Fe", "2b", 0, 0.5111, 0.5], ["O", "4c", 0.1885, 0.3585, 0.694], ["O", "4c", 0.2252, 0.5334, 0.3029], ["O", "4c", 0.2312, 0.1556, 0.3113]], "relaxed_in": "r²SCAN+U (U = 2.5 eV on Fe)", "starting_structure": "a calculated one from the Open Quantum Materials Database"}, "values": {"filled_shells": {"Fe 3d": {"electrons_per_atom": 5.6, "centre_eV": -5.64, "lower_mark_eV": -7.1, "upper_mark_eV": -2.4}, "O 2p": {"electrons_per_atom": 5.0, "centre_eV": -2.62, "lower_mark_eV": -5.2, "upper_mark_eV": -1.0}}, "shares_within_0.3_eV_of_the_valence_band_top_percent": {"O 2p": 80, "Fe 3d": 17, "the rest": 3}, "shares_within_0.3_eV_of_the_conduction_band_bottom_percent": {"O 2p": 64, "Fe 3d": 32, "the rest": 5}, "shares_of_the_highest_filled_state_percent": {"O 2p": 82, "Fe 3d": 16, "the rest": 2}, "shares_of_the_lowest_empty_state_percent": {"O 2p": 65, "Fe 3d": 29, "the rest": 6}}, "ground_state": {"method": "r²SCAN+U", "program": "our DFT code", "energy_above_hull_meV_per_atom": 78, "magnetic_order": "antiferromagnetic"}, "notes_on_the_results": {"notes": ["The remaining notes are on the crystal's structure and ground state.", "The electrons with a U may settle in several states, and this is the lowest that a search found in this cell."]}, "run_times": {"this_property": ["Our DFT code, r²SCAN+U single point with density of states (22 atoms, 150 k-points, 704-point k-mesh for the density of states, spin-polarised): 2.2 min on 16 vCPUs (Intel Xeon)."]}}